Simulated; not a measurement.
{"formula": "Zr3Fe2Cu2P4", "space_group": "P-3m1", "property": "relaxed structure and formation energy", "method": {"name": "r²SCAN", "program": "dft", "known_error": "On magnetic metals in our tests, it missed measured formation enthalpies by 0.08 eV per atom and volumes by 2% on average. Its competing phases and elements may have used any of our builds. Put on one zero, their energies agreed within 0.13 meV per atom in nine of ten, but about one magnetic run in fifty ended in another state."}, "notes": ["A learned potential took the relaxation's first steps, and DFT finished it. No distortion of lower symmetry was looked for, except any that an order of spins or orbitals brings, so the crystal may be unstable against one.", "The hull is built from a list of measured and predicted phases of these elements, in the same method. Most of those were relaxed by a learned potential and then loosely by DFT, which in a few left the potential's cell as it was.", "In our tests the cohesive energies of 22 transition metals missed by 0.4 eV per atom on average, and a compound carries its elements' errors in proportion.", "The states at the Fermi level are averaged over about 0.1 eV.", "A label such as Zr1 counts that element's sites, in the structure's order.", "Our list of phases has no other structure of this formula, so none was compared.", "r²SCAN puts the magnetic metals Cr, Fe and Co too low in energy beside many of their compounds, so one that has been made can seem unstable, most of all where that element is among its competing phases. In our tests, the formation energies of CoSb, Co₂P, Zr₂Co, HfCo₂, FeGe, FeSi and Cr₃Si lay about 0.1 to 0.2 eV per atom above measured ones, but those of Pt's alloys with Cr or Fe (CrPt₃, FePt, FePt₃ and Fe₃Pt) lay about as far below.", "r²SCAN can give a metal moments that are too large, or that the real one lacks, and can choose the wrong order."], "caution": "Some of these results are doubtful; see the notes after them.", "values": {"formation_energy_eV_per_atom": -0.877, "energy_above_hull_meV_per_atom": 71, "cohesive_energy_eV_per_atom": 5.22, "band_gap_eV": 0.0, "states_at_fermi_level_per_eV_per_atom": 0.37, "unenhanced_sommerfeld_coefficient_mJ_per_K2_per_mol_of_atoms": 0.87, "density_g_per_cm3": 6.41, "volume_Å3_per_atom": 14.98, "magnetic_order": "antiferromagnetic", "kind_of_order_is_decided_in_this_method": true, "net_moment_μB_per_formula_unit": 0.0, "dimensions_of_bonding": 3, "is_polar": false, "nearest_neighbours_Å": {"Cu–P": 2.18, "Fe–P": 2.25, "Zr–P": 2.68}, "neighbours": {"Zr1": "6 P at 2.84 Å and 6 Cu at 2.85 Å [ZrP₆ octahedron, angles 83 to 97°]", "Zr2": "6 P (3 at 2.68 and 3 at 2.88 Å), 3 Cu at 2.88 Å and 3 Fe at 3.02 Å [ZrP₆ octahedron, angles 82 to 94°]", "Fe": "4 P (3 at 2.25 and 1 at 2.28 Å), 3 Fe at 2.79 Å and 3 Zr at 3.02 Å [FeP₄ tetrahedron, angles 104 to 114°]", "Cu": "3 P at 2.18 Å and 6 Zr (3 at 2.85 and 3 at 2.88 Å) [CuP₃ trigonal plane]", "P1": "3 Cu at 2.18 Å and 6 Zr (3 at 2.84 and 3 at 2.88 Å)", "P2": "4 Fe (3 at 2.25 and 1 at 2.28 Å) and 3 Zr at 2.68 Å"}, "shortest_distances_of_other_pairs_Å": {"Zr–Zr": 3.7, "Cu–Cu": 3.78}, "lowest_mixture_of_other_formulas": [{"formula": "ZrP", "space_group": "P6_3/mmc", "share_of_atoms": 0.436, "formation_energy_eV_per_atom": -1.557, "structure_is_from": "the Materials Project"}, {"formula": "ZrFe5P3", "space_group": "P2_1/m", "share_of_atoms": 0.327, "formation_energy_eV_per_atom": -0.606, "structure_is_from": "our own calculations"}, {"formula": "Cu", "share_of_atoms": 0.145}, {"formula": "ZrCu2P2", "space_group": "P-3m1", "share_of_atoms": 0.091, "formation_energy_eV_per_atom": -0.775, "structure_is_from": "the Materials Project"}], "energy_above_that_mixture_meV_per_atom": 71}, "structure": {"cell": {"a": 3.779, "c": 13.325}, "sites": [["Zr", "1a", 0, 0, 0], ["Zr", "2c", 0, 0, 0.2778], ["Fe", "2d", "1/3", "2/3", 0.4349], ["Cu", "2d", "1/3", "2/3", 0.8627], ["P", "2d", "1/3", "2/3", 0.1368], ["P", "2d", "1/3", "2/3", 0.6057]], "relaxed_in": "r²SCAN", "before_relaxation": {"source": "a calculated one from the Alexandria database", "space_group": "P-3m1", "cell": {"a": 3.757, "c": 13.405}, "sites": [["Zr", "1a", 0, 0, 0], ["Zr", "2c", 0, 0, 0.2779], ["Fe", "2d", "1/3", "2/3", 0.4354], ["Cu", "2d", "1/3", "2/3", 0.8607], ["P", "2d", "1/3", "2/3", 0.1371], ["P", "2d", "1/3", "2/3", 0.6003]]}}, "notes_on_the_results": {"notes": ["Through its 6 P, Zr1 shares faces with 2 Zr, edges with 6 Zr and 6 Cu, and corners with 12 Zr (Zr–P–Zr 135°) and 6 Cu. Through its 6 P, Zr2 shares a face with 1 Zr, edges with 6 Zr, 3 Fe and 3 Cu, and corners with 6 Zr (Zr–P–Zr 135°), 6 Fe and 3 Cu. Through its 4 P, Fe shares edges with 3 Zr and 3 Fe, and corners with 6 Zr and 6 Fe (Fe–P–Fe 114°). Through its 3 P, Cu shares edges with 6 Zr, and corners with 6 Zr and 6 Cu (Cu–P–Cu 120°).", "The formation energy is relative to ω-Zr (lower in r²SCAN than its usual form), ferromagnetic bcc Fe, fcc Cu and black P (measured enthalpies usually start from red P or else from white P, which lies higher).", "In its magnetic order, a distortion shifts atoms by up to 0.01 Å, which is averaged out in the structure that is given."]}, "run_times": {"relaxation_and_ground_state": ["The learned potential PET-OMat, first guess at the structure, which DFT may not use (11 atoms): 11 s on 4 vCPUs (AMD EPYC).", "r²SCAN single point, 10 runs (11 atoms): from 9 s (225 k-points, light settings) to 27 s (300 k-points, spin-polarised, light settings) on 4 vCPUs (AMD EPYC), summing to 2.8 min.", "r²SCAN single point, 14 runs (spin-polarised): from 12 s (22 atoms, 144 k-points, light settings) to 57 s (22 atoms, 320 k-points) on 16 vCPUs (AMD EPYC), summing to 5.0 min.", "r²SCAN relaxation, 6 runs: from 11 s (11 atoms, 300 k-points, 6 steps) to 51 s (22 atoms, 120 k-points, spin-polarised, 6 steps) on 16 vCPUs (AMD EPYC), summing to 2.2 min.", "r²SCAN single point (11 atoms, 225 k-points, spin-polarised, light settings): 66 s on 4 vCPUs (AMD EPYC).", "r²SCAN single point with band energies (22 atoms, 320 k-points, bands at 180 k-points, spin-polarised): 1.9 min on 16 vCPUs (AMD EPYC).", "Together these used 2.7 vCPU-hours."]}}